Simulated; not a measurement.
{"formula": "Ba2SrWO6", "space_group": "R-3", "property": "point defect", "of": {"defect": "Sr vacancy"}, "method": {"name": "r²SCAN supercell at one k-point, searched from several starting structures in PBEsol, corrected for its size, and set against HSE06's band edges", "program": "VASP 6.6.1, with our DFT code for the band edges and the permittivity, and pydefect 0.10.1 for the correction"}, "notes": ["Charges from +2 to −2 were calculated, in a supercell of 60 atoms whose images lie 10.4 Å apart. There, at one mean-value k-point, away from Γ, VASP relaxed 27 defect structures with PBEsol, and then, with r²SCAN, the best at each charge that the defect held. A relaxation stops, often at its first step in the second functional, once it is predicted to gain under 4 meV more in the first or 8 meV in the second, and that gain is counted. One that runs out of steps may have up to 50 meV left. The size correction (after Kumagai and Oba) uses a static permittivity of 21 to 43 by axis.", "The band edges are HSE06's, by our DFT code, 4.4 eV apart. Aligned by the mean electrostatic potential, HSE06's valence-band top lies 0.72 eV below r²SCAN's, and its conduction-band bottom 0.36 eV above r²SCAN's, whose gap is 3.36 eV with the supercell's settings. These values leave out spin–orbit coupling, which narrows the ground state's gap by 0.02 eV. Unless it is said below, a deep level stays put while those edges move, so its depth changes by that edge's shift.", "Only the nearest neighbours are listed, so longer bonds may be left out.", "The remaining notes are on the crystal's structure and ground state.", "In a wide-gap oxide of Ti, V, Nb, Ta, Mo or W, the gap in r²SCAN is typically 0 to 15% below the measured edge of absorption, by our tests."], "caution": "Some of these results are doubtful; see the notes after them.", "values": {"stable_charges": null, "transition_levels": null, "formation_energy_with_fermi_level_at_valence_band_top_eV": null, "formation_energy_with_fermi_level_in_mid_gap_eV": null}, "structure": {"cell": {"a": 6.125, "c": 14.634}, "sites": [["Ba", "6c", 0, 0, 0.2525], ["Sr", "3a", 0, 0, 0], ["W", "3b", 0, 0, 0.5], ["O", "18f", 0.0444, 0.4612, 0.2426]], "relaxed_in": "r²SCAN", "starting_structure": "a calculated one from the Materials Project"}, "ground_state": {"method": "r²SCAN", "program": "our DFT code", "energy_above_hull_meV_per_atom": 0, "magnetic_order": "none"}, "notes_on_the_results": {"notes": ["The defect's levels aren't settled, since at a charge of +2 the whole cell rearranged. Started from the same rearrangement, the perfect supercell gains nothing that matters in PBEsol, so the rearrangement is the defect's own, and reaches too far for this cell.", "The study goes on without counting those runs of the defect, so none of the numbers below is settled. As the Fermi level rises through the gap, the defect's charge goes from +2 to −2. (+2/−2) lies 1.52 eV above the valence-band top and 2.92 eV below the conduction-band bottom. It takes more than one electron at once (negative U), and there the charge +1 lies 0.06 eV higher, 0 lies 0.66 eV higher and −1 lies 0.17 eV higher with its hole self-trapped (and its self-interaction taken out).", "At a charge of −2, its 6 nearest O (at first 2.43 Å away) move about 0.05 Å outwards. At a charge of +2, one O atom nearby moves 1.7 Å towards the site, and then has 2 O at 1.45 to 1.51 Å, while one other O atom moves 0.9 Å towards the site.", "Formation energy, not settled: 1.09 eV with the Fermi level in mid-gap (−0.55 eV at the valence-band top and −3.35 eV at the conduction-band bottom), under the conditions of growth that favour the defect most, with a chemical potential, counted from the element at 0 K, of −5.24 eV for Sr, in equilibrium with O₂ gas at 1000 K and 1 bar and solid Ba₂WO₅ from the Materials Project. Under the conditions that favour it least, it costs 3.60 eV more. Where the energy is below zero, the defect would form until it had moved the Fermi level.", "At a charge of +2 the defect can capture an electron from the conduction-band bottom, which frees 2.86 eV. Its luminescence isn't settled, since with the atoms held the charge of +1 didn't stay on the defect, so these numbers are only for information. The atoms then rearrange, by 22.3 amu^½ Å in mass-weighted distance, and give 3.36 eV to phonons, which is more than that, so it gives off no light. Of that relaxation, 0.12 eV is the correction for the cell's size, mostly for the ions' polarisation beyond it. The motion and its forces are only those within the cell. An atom moves by 1.5 Å or more, so that distance is too long if a like site lies nearer. By the forces that set off that motion, the phonons' mean energy is 12 meV, and so the Huang–Rhys factor is 281. The two states' parabolas cross 0.02 eV up, which is the classical barrier to capture without light. Any error in HSE06's gap passes into these energies. This capture is at the level (+2/+1), 1.58 eV above the valence-band top and 2.86 eV below the conduction-band bottom. That isn't among the levels above, since the state at a charge of +1 misses being stable by 0.06 eV where it comes nearest. In that state, with one unpaired electron and 91% of the atoms' spin on two O, one O atom nearby moves 1.9 Å, and then has 1 O at 1.34 Å.", "At a charge of +2 at least one starting structure didn't settle, or rearranged the whole cell, and is left out. At a charge of 0 or above, the vacancy's holes can bond the anions around it in many ways. So further starting structures brought those anions together, or moved one towards the empty site. The most promising new structures, if any, were also relaxed in r²SCAN, and count where it finds them clearly lower. A still lower one isn't ruled out.", "These further numbers aren't settled. Another state at a charge of +2 isn't counted, since the whole cell rearranged. If it is counted, then by r²SCAN's own states, at +2, +1, 0 and −2, without the trapped one, (+2/−2) lies 1.57 eV above the valence-band top.", "Another form of this crystal is 1 meV per atom lower, so this one may be unstable to a distortion that this supercell can't hold."], "on_the_method": {"known_error": "This sort of defect wasn't checked systematically, but donors' levels deeper than 0.1 eV were 0.4 eV from measured ones on average, and anion vacancies' 0.6 eV; formation energies were 0.5 eV off for Schottky and Frenkel pairs, nearly all in halides, and a like calculation of neutral oxygen vacancies was 0.8 eV off."}}, "run_times": {"this_property": ["Our DFT code, r²SCAN single point (10 atoms, 4×4×4 k-mesh): 7 s on 4 vCPUs (AMD EPYC).", "Our DFT code, HSE06 single point with band energies (10 atoms, 3×3×3 k-mesh, bands at 2 k-points): 21 s on 16 vCPUs (AMD EPYC).", "Our DFT code, r²SCAN single point with band energies (10 atoms, 5×5×5 k-mesh, bands at 4 k-points): 6 s on 4 vCPUs (AMD EPYC).", "Our DFT code, r²SCAN DFPT Γ-point phonons, permittivity and Born charges with their ground state (10 atoms, 4×4×4 k-mesh, further k-points of its own for the field's response): 17 s on 16 vCPUs (AMD EPYC).", "pydefect, finite-size charge corrections, 33 runs: 2 to 4 s each on 4 vCPUs, summing to 84 s.", "Its runs, timed or not, include those on the perfect crystal, and any on an element, but not those behind its hull of competing phases."]}}